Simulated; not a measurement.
{"formula": "BaFe2(P2O7)F2", "space_group": "Pmmn", "property": "orbital make-up of the electronic states", "method": {"name": "r²SCAN+U (U = 2.5 eV on Fe), with Löwdin's projections of the states", "program": "our DFT code", "known_error": "In our tests on eleven compounds of Cr to Ni, VASP's U, which acts on other orbitals than our DFT code's, gave the d states 1 to 9 points more of the valence edge, in one made the lowest empty state another band's, and moved the d states' centre up by up to 0.4 eV and the anion's p down by up to 0.6 in the five where those were compared, while another choice of orbitals often changes a share by 10 to 60% of itself."}, "notes": ["Our DFT code projects the states on free atoms' orbitals, made orthogonal by Löwdin's method, and our own script averages over energy, so counts and shares are approximate.", "A shell's centre is the mean energy of the middle 80% of its filled states, over all its element's atoms, and its marks are the means around their 10% and 90% points. Its count includes its share of the bonds, so a formally empty shell has one too.", "Energies are from the valence-band top, and states are counted down to −12 eV, or −17 for Ba 5p. A shell may have gaps between its marks, so its centre is a mean and needn't be a level. Weight in a distant band can pull a mark far out, and the centre too.", "The U lowers the filled states of the shell that it acts on and raises the empty ones, so these figures depend on its size.", "The shares of the highest filled and the lowest empty state are means over any states that are degenerate with them. Those within 0.3 eV can differ, since a flatter band nearby can outweigh that state.", "The rest of the states lies in shells that aren't named, such as most elements' outer s, or in no orbital, as between the atoms. Most metals' empty p shells aren't projected on, so their neighbours' counts and shares take in part of that weight.", "The empty d shell of Ba is projected on for the shares, and not for the counts.", "The d shell of Ba is wide enough to take in part of the neighbours' states, so its weight in the filled states can be too high.", "These states are calculated without spin–orbit coupling, which would split Ba 5p.", "The remaining notes are on the crystal's structure and ground state.", "In our tests on oxides, the gap in r²SCAN with a U missed measured ones by 0.5 eV on average, and was about as often too wide as too narrow.", "r²SCAN+U can choose the wrong magnetic order, or give one to a crystal that really has none."], "caution": "Some of these results are doubtful; see the notes after them.", "values": {"filled_shells": {"Ba 5p": {"electrons_per_atom": 6.0, "centre_eV": -11.7, "lower_mark_eV": -11.9, "upper_mark_eV": -10.3}, "Fe 3d": {"electrons_per_atom": 6.2, "centre_eV": -3.14, "lower_mark_eV": -5.9, "upper_mark_eV": -0.2}, "P 3p": {"electrons_per_atom": 1.1, "centre_eV": -7.1, "lower_mark_eV": -10.3, "upper_mark_eV": -4.1}, "O 2p": {"electrons_per_atom": 5.1, "centre_eV": -4.82, "lower_mark_eV": -8.4, "upper_mark_eV": -2.5}, "F 2p": {"electrons_per_atom": 5.8, "centre_eV": -4.12, "lower_mark_eV": -5.3, "upper_mark_eV": -3.0}}, "shares_within_0.3_eV_of_the_valence_band_top_percent": {"Fe 3d": 95, "F 2p": 2, "O 2p": 2, "the rest": 2}, "shares_within_0.3_eV_of_the_conduction_band_bottom_percent": {"Fe 3d": 94, "O 2p": 2, "Ba 5d": 1, "F 2p": 1, "the rest": 2}, "shares_of_the_highest_filled_state_percent": {"Fe 3d": 98, "O 2p": 1, "F 2p": 1}, "shares_of_the_lowest_empty_state_percent": {"Fe 3d": 86, "Ba 5d": 2, "O 2p": 2, "F 2p": 1, "P 3p": 1, "the rest": 8}}, "structure": {"origin_choice": 2, "cell": {"a": 6.888, "b": 11.848, "c": 4.595}, "sites": [["Ba", "2a", 0.25, 0.25, 0.3913], ["Fe", "4c", 0, 0, 0], ["P", "4e", 0.25, 0.6257, 0.5134], ["O", "2b", 0.25, 0.75, 0.3702], ["O", "4e", 0.25, 0.5476, 0.2521], ["O", "8g", 0.0657, 0.6167, 0.6925], ["F", "4e", 0.25, 0.1135, 0.8688]], "relaxed_in": "r²SCAN+U (U = 2.5 eV on Fe)", "starting_structure": "a measured one from the Crystallography Open Database"}, "ground_state": {"method": "r²SCAN+U", "program": "our DFT code", "energy_above_hull_meV_per_atom": 0, "magnetic_order": "antiferromagnetic"}, "notes_on_the_results": {"notes": ["What a shell has below the lowest energy that is counted, as in the 2s bands of N, O and F, is left out, so its count can be short. That limit may run through a band here, so the marks and centres of P 3p may depend on it.", "The highest energy at which Ba 5p holds most of the states is −11.48 eV, with no empty range between that and the next filled states.", "The remaining notes are on the crystal's structure and ground state.", "The electrons with a U may settle in several states, and this is the lowest that a search found in this cell."]}, "run_times": {"this_property": ["Our DFT code, r²SCAN+U single point with density of states, 2 runs (56 atoms, 36 k-points, 240-point k-mesh for the density of states, spin-polarised): 5.6 to 7.8 min each on 16 vCPUs (AMD EPYC).", "Of these, the runs added for the analysis of the shells (methods run: r²SCAN+U) used 90 vCPU-minutes.", "Of these, the runs added for the analysis of the band edges (methods run: r²SCAN+U) used 2.1 vCPU-hours.", "A calculation may also rest on runs that weren't added for it."]}}